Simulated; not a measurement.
{"formula": "Ru2Br3Cl3", "space_group": "Pm", "property": "band gap", "method": {"name": "HSE06, without phonons or spin–orbit coupling", "program": "dft", "known_error": "In our tests HSE06 left no gap in two magnets that are measured to have one of about 1 eV or more."}, "notes": ["The calculation keeps the crystal's symmetry, so it could miss a gap that needs orbitals or charges to order, or atoms to pair.", "Spin–orbit coupling, which is left out, can open a gap in a partly filled 4d or 5d shell.", "The remaining notes are on the crystal's structure and ground state.", "Without a U, r²SCAN+rVV10 can turn an insulating oxide or halide with moments into a metal.", "r²SCAN+rVV10 can give a metal moments that are too large, or that the real one lacks, and can choose the wrong order."], "caution": "Some of these results are doubtful; see the notes after them.", "structure": {"cell": {"a": 6.19, "b": 5.703, "c": 6.283, "beta": 119}, "sites": [["Ru", "2c", 0, 0.2511, 0], ["Br", "1a", 0.0113, 0, 0.6832], ["Br", "1a", 0.3253, 0, 0.3193], ["Br", "1b", 0.6722, 0.5, 0.6806], ["Cl", "1a", 0.7003, 0, 0.0056], ["Cl", "1b", 0.3023, 0.5, 0.9976], ["Cl", "1b", 0.9896, 0.5, 0.297]], "relaxed_in": "r²SCAN+rVV10", "starting_structure": "a calculated one from the Open Quantum Materials Database"}, "values": {"band_gap_eV": 0.0}, "ground_state": {"method": "r²SCAN+rVV10", "program": "dft", "energy_above_hull_meV_per_atom": 7, "band_gap_eV": 0.0, "magnetic_order": "ferromagnetic"}, "notes_on_the_results": {"notes": ["Neither spin has a gap at the Fermi level in HSE06.", "HSE06's run for the gap ends with other moments than the ground state's: the net moment per formula unit goes from 0.68 to 0.24 μB."]}, "run_times": {"this_property": ["HSE06 single point with band energies (8 atoms, 96 k-points, bands at 13 k-points, spin-polarised): 1.8 min on 16 vCPUs (Intel Xeon).", "PBEsol+U single point (8 atoms, 20 k-points, spin-polarised): 16 s on 4 vCPUs (Intel Xeon).", "HSE06 single point (8 atoms, 96 k-points, spin-polarised): 58 s on 16 vCPUs (Intel Xeon).", "Together these used 46 vCPU-minutes."]}}